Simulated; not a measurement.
{"material": "amorphous SiO₂/largely crystalline HfO₂ with an oxide layer of 75% Li and 25% Sc", "family": "dipole layers between amorphous silica and largely crystalline hafnia", "design": {"dopant": "Li", "codopant": "Sc", "share": 25}, "added_cations_1e14_per_cm2": {"Li": 5.44, "Sc": 1.81}, "method": "Learned potentials made this structure. NEP89 quenched the two films, and PET-MAD relaxed them, and then, with every mass set to 25 u, melted the middle of the stack at 5000 K, held it at 3200 K for 4.5 ps, cooled it to 1400 K in 9 ps and then to 100 K, and relaxed it. r²SCAN at 500 eV (PAW, Γ point, dipole correction) then relaxed it for up to 12 steps, towards 0.12 eV/Å. Atoms tagged 0 stayed where the potentials put them, and those tagged 2 moved as one body. The undoped stacks' and crystalline oxides' values were calculated beforehand in the DFT code, with the same PAW files. A threshold shift is the vacuum step of a blank, which is the same stack with a layer of HfO₂, less this stack's.", "check_against_measurements": "This method missed its check: for six elements, differences between mean shifts were 0.32 V off, where 0.25 was allowed and predicting no change gives 0.44. That supports a large change's direction, and not its size. The other quantities are unchecked. No measured shift was compared for Li. Measured with Sc alone, in other stacks: −0.05 V for a whole film of its oxide, with fixed charge taken out (Adachi et al., ECS Transactions 11(4), 157, 2007).", "limits": "There is no silicon channel, gate metal or fixed charge, and the layer was put at the interface by hand. The potentials have no explicit long-range electrostatics. PET-MAD's energies favour large dipoles more than r²SCAN's do, so it probably exaggerates differences between layers. The slab's free faces can set its gap. The melt's height is fixed by an assumed volume for each oxide, which the added thickness mostly repeats.", "note": "This is one small glass. Its step scatters from glass to glass by 0.6 to 1.2 V, depending on the layer, so only the mean of many is a prediction. A state's shares are as the DFT code divides it among the atoms, and another division would give other shares.", "zero_of_the_shifts": "The blank only adds HfO₂ to HfO₂, which should shift nothing, yet its vacuum step lies 0.26 ± 0.05 V from that of the stack with no layer, for an unknown cause. So the zero of these shifts is unsure by about that much, and those from the blank were mostly more negative than the measured ones.", "threshold_shift_of_all_cells_V": {"mean": -0.676, "standard_error": 0.066, "cells": 127, "mean_from_the_stack_with_no_layer": -0.414}, "r2SCAN": {"vacuum_step_hafnia_less_silica_eV": -1.02, "slab_gap_eV": 3.527, "highest_filled_state_shares": {"O": 0.95, "Si": 0.0, "Hf": 0.04, "Li": 0.01, "Sc": 0.0}, "lowest_empty_state_shares": {"O": 0.46, "Si": 0.0, "Hf": 0.52, "Li": 0.01, "Sc": 0.0}, "threshold_shift_V": 0.022, "largest_force_left_eV_per_angstrom": 0.085, "dopants": {"Li": {"effective_coordination_number": 3.1, "oxygen_bond_angstrom": 2.0, "share_of_its_oxygens_on_Si": 0.56, "share_of_its_oxygens_on_Hf": 0.67}, "Sc": {"effective_coordination_number": 4.49, "oxygen_bond_angstrom": 2.055, "share_of_its_oxygens_on_Si": 0.5, "share_of_its_oxygens_on_Hf": 0.5}}, "Si_O_Si_bridges": 42, "oxygens_on_one_Si": 12, "O_O_bonds": 0}, "structure_from_the_learned_potentials": {"cell_angstrom": [10.5, 10.5, 28.0], "elements": "O O Si Si Si Si O Si O O O Si O O O O O O O O Si Si Si Si O O O O O O O Si O O O O O O Si O Si O O O Si Si Si Si O O Si Si Si O O O Si O O O O O O Si Si Si O O O O O O Hf O O O Hf O Hf O O Hf Hf O Hf O O O O Hf O Hf Hf O O O O O O O O O O O O O O O O Hf O O Hf Hf O Hf O O O O Hf Hf Hf O Hf Hf Hf Hf O O O O O O Hf O O O O Hf Hf O O Hf Li Sc Li Li Li O O O O Li O Li Sc O", "tags": "01000011111001110101001001000010001001101101101111101111101100010011000011211122222122212221112211222121211111121222211212121221121122211211212111111111111111", "positions_angstrom": [[1.488, 1.186, 7.081], [4.125, 1.23, 10.519], [5.208, 3.607, 6.425], [2.001, 6.512, 8.646], [0.108, 1.765, 7.775], [2.524, 10.424, 6.855], [9.368, 2.787, 11.164], [9.441, 9.507, 12.167], [6.494, 4.67, 14.191], [3.555, 1.757, 13.218], [8.523, 6.351, 14.2], [10.142, 4.735, 8.075], [2.964, 9.984, 8.373], [8.913, 8.759, 10.846], [4.43, 9.285, 10.081], [8.223, 9.576, 13.24], [0.076, 7.246, 5.281], [0.244, 5.285, 11.494], [6.92, 10.474, 6.293], [4.489, 7.57, 11.916], [5.449, 0.636, 6.627], [6.545, 5.991, 6.566], [5.742, 6.912, 11.072], [3.738, 6.014, 6.29], [5.057, 3.62, 8.041], [6.584, 3.638, 9.925], [7.717, 6.801, 5.81], [5.443, 2.107, 5.948], [2.614, 6.814, 5.457], [1.752, 9.341, 5.923], [2.114, 6.854, 10.223], [5.653, 4.68, 9.104], [9.348, 0.839, 7.266], [1.266, 7.563, 7.649], [6.567, 7.981, 10.193], [9.539, 5.99, 7.254], [3.376, 6.123, 7.875], [0.078, 8.679, 12.913], [9.443, 4.454, 11.027], [9.103, 8.836, 6.396], [3.984, 9.068, 11.596], [0.22, 1.532, 9.355], [10.342, 3.314, 7.295], [10.064, 0.434, 11.733], [7.495, 5.543, 13.266], [9.23, 7.217, 6.21], [4.643, 1.221, 12.135], [8.268, 9.786, 14.893], [5.066, 5.68, 10.269], [9.216, 4.627, 9.428], [0.131, 1.72, 10.959], [4.172, 0.146, 9.252], [1.66, 8.545, 13.131], [8.256, 4.694, 12.093], [2.765, 4.771, 11.9], [1.899, 6.938, 12.86], [1.752, 5.947, 11.556], [7.96, 9.428, 8.49], [1.436, 2.389, 11.491], [7.145, 0.208, 10.559], [6.523, 4.466, 5.999], [3.907, 4.44, 5.862], [3.986, 0.092, 6.107], [7.58, 9.254, 10.032], [1.427, 7.761, 6.033], [8.323, 10.082, 7.064], [6.699, 6.626, 12.347], [2.418, 9.278, 11.868], [5.176, 6.732, 6.099], [1.083, 5.178, 8.686], [6.45, 5.825, 8.217], [5.37, 0.556, 8.246], [2.185, 4.935, 16.452], [8.595, 3.376, 15.876], [7.484, 4.185, 20.897], [9.356, 8.74, 15.565], [4.499, 3.716, 18.495], [4.227, 0.003, 16.306], [7.485, 7.966, 22.276], [0.49, 6.719, 20.694], [3.985, 4.191, 20.906], [5.735, 5.302, 21.18], [3.983, 7.969, 22.281], [0.753, 0.658, 16.77], [5.735, 0.057, 21.188], [0.485, 4.19, 20.906], [9.234, 1.42, 22.668], [9.174, 7.558, 18.056], [2.234, 1.425, 22.676], [3.984, 2.721, 22.3], [5.735, 1.422, 22.666], [7.389, 6.639, 18.591], [5.09, 8.629, 16.185], [4.318, 8.774, 18.181], [2.235, 9.117, 22.712], [2.234, 3.869, 22.719], [6.0, 2.033, 12.383], [6.448, 7.725, 17.275], [9.231, 3.865, 22.718], [0.487, 9.444, 20.896], [3.977, 1.472, 20.713], [5.748, 0.303, 19.107], [2.233, 6.675, 22.659], [2.696, 4.629, 14.592], [7.483, 1.467, 20.711], [8.846, 5.142, 19.049], [0.635, 2.637, 14.153], [5.203, 7.231, 14.707], [6.358, 2.987, 18.2], [3.378, 7.104, 18.566], [4.354, 4.226, 16.646], [3.973, 6.72, 20.695], [0.052, 8.614, 18.98], [0.486, 7.967, 22.28], [5.737, 9.113, 22.708], [2.235, 0.063, 21.193], [7.485, 9.44, 20.889], [3.139, 2.228, 18.288], [7.61, 5.554, 16.823], [3.983, 9.444, 20.896], [9.257, 6.77, 15.991], [0.484, 2.72, 22.3], [2.224, 3.239, 13.155], [9.236, 6.67, 22.648], [1.006, 1.716, 18.404], [9.235, 5.301, 21.18], [2.234, 5.307, 21.185], [4.009, 0.291, 18.273], [1.111, 3.305, 16.947], [5.738, 3.867, 22.718], [3.734, 6.672, 16.68], [2.717, 5.121, 18.758], [5.733, 6.673, 22.646], [0.486, 1.472, 20.713], [7.484, 2.718, 22.296], [2.066, 0.016, 19.103], [8.782, 0.781, 15.153], [9.233, 9.11, 22.706], [9.472, 10.254, 19.105], [8.172, 3.673, 17.817], [9.236, 0.057, 21.189], [1.661, 7.944, 18.162], [7.483, 6.714, 20.692], [10.159, 2.14, 15.759], [6.362, 8.339, 13.557], [5.627, 5.638, 15.822], [7.199, 2.914, 14.63], [3.586, 6.208, 13.622], [0.925, 9.49, 15.835], [9.526, 2.274, 18.139], [6.723, 9.478, 15.251], [5.634, 5.529, 19.046], [0.539, 6.059, 16.111], [7.578, 0.808, 18.872], [4.803, 10.117, 12.549], [3.307, 0.222, 14.631], [7.258, 2.15, 10.91], [2.202, 9.115, 14.505]]}, "structure_after_r2SCAN": {"cell_angstrom": [10.5, 10.5, 28.0], "elements": "O O Si Si Si Si O Si O O O Si O O O O O O O O Si Si Si Si O O O O O O O Si O O O O O O Si O Si O O O Si Si Si Si O O Si Si Si O O O Si O O O O O O Si Si Si O O O O O O Hf O O O Hf O Hf O O Hf Hf O Hf O O O O Hf O Hf Hf O O O O O O O O O O O O O O O O Hf O O Hf Hf O Hf O O O O Hf Hf Hf O Hf Hf Hf Hf O O O O O O Hf O O O O Hf Hf O O Hf Li Sc Li Li Li O O O O Li O Li Sc O", "tags": "01000011111001110101001001000010001001101101101111101111101100010011000011211122222122212221112211222121211111121222211212121221121122211211212111111111111111", "positions_angstrom": [[1.488, 1.186, 7.081], [4.146, 1.228, 10.524], [5.208, 3.607, 6.425], [2.001, 6.512, 8.646], [0.108, 1.765, 7.775], [2.524, 10.424, 6.855], [9.366, 2.792, 11.151], [9.41, 9.487, 12.143], [6.462, 4.697, 14.156], [3.543, 1.732, 13.218], [8.506, 6.362, 14.159], [10.142, 4.735, 8.075], [2.964, 9.984, 8.373], [8.911, 8.735, 10.816], [4.431, 9.281, 10.066], [8.18, 9.51, 13.207], [0.076, 7.246, 5.281], [0.225, 5.293, 11.491], [6.92, 10.474, 6.293], [4.475, 7.56, 11.883], [5.449, 0.636, 6.627], [6.545, 5.991, 6.566], [5.728, 6.91, 11.044], [3.738, 6.014, 6.29], [5.057, 3.62, 8.041], [6.597, 3.645, 9.926], [7.717, 6.801, 5.81], [5.443, 2.107, 5.948], [2.614, 6.814, 5.457], [1.752, 9.341, 5.923], [2.101, 6.865, 10.217], [5.653, 4.68, 9.104], [9.348, 0.839, 7.266], [1.266, 7.563, 7.649], [6.552, 7.975, 10.159], [9.539, 5.99, 7.254], [3.376, 6.123, 7.875], [0.071, 8.684, 12.878], [9.428, 4.456, 11.021], [9.103, 8.836, 6.396], [3.982, 9.062, 11.58], [0.189, 1.511, 9.348], [10.342, 3.314, 7.295], [10.003, 0.435, 11.725], [7.475, 5.548, 13.238], [9.23, 7.217, 6.21], [4.644, 1.201, 12.146], [8.252, 9.74, 14.857], [5.047, 5.672, 10.255], [9.212, 4.631, 9.422], [0.11, 1.705, 10.951], [4.172, 0.146, 9.252], [1.649, 8.54, 13.103], [8.243, 4.676, 12.089], [2.742, 4.75, 11.848], [1.891, 6.933, 12.843], [1.74, 5.943, 11.54], [7.96, 9.428, 8.49], [1.441, 2.342, 11.456], [7.143, 0.194, 10.568], [6.523, 4.466, 5.999], [3.907, 4.44, 5.862], [3.986, 0.092, 6.107], [7.572, 9.243, 10.024], [1.427, 7.761, 6.033], [8.323, 10.082, 7.064], [6.701, 6.63, 12.304], [2.417, 9.278, 11.852], [5.176, 6.732, 6.099], [1.083, 5.178, 8.686], [6.45, 5.825, 8.217], [5.37, 0.556, 8.246], [2.173, 4.913, 16.396], [8.536, 3.298, 15.781], [7.436, 4.157, 20.837], [9.348, 8.708, 15.524], [4.481, 3.663, 18.429], [4.181, -0.017, 16.253], [7.437, 7.938, 22.216], [0.441, 6.692, 20.634], [3.936, 4.163, 20.846], [5.687, 5.274, 21.12], [3.934, 7.941, 22.222], [0.734, 0.624, 16.679], [5.687, 0.03, 21.129], [0.436, 4.162, 20.846], [9.186, 1.392, 22.609], [9.085, 7.568, 17.994], [2.185, 1.397, 22.616], [3.936, 2.693, 22.24], [5.686, 1.394, 22.606], [7.357, 6.575, 18.522], [5.005, 8.601, 16.081], [4.344, 8.711, 18.094], [2.186, 9.089, 22.653], [2.186, 3.842, 22.659], [6.002, 2.021, 12.4], [6.276, 7.396, 17.051], [9.183, 3.838, 22.658], [0.439, 9.416, 20.836], [3.929, 1.444, 20.653], [5.709, 0.256, 19.047], [2.185, 6.647, 22.6], [2.684, 4.604, 14.539], [7.435, 1.44, 20.651], [8.785, 5.114, 18.998], [0.618, 2.614, 14.081], [5.099, 7.223, 14.6], [6.354, 2.943, 18.136], [3.372, 7.054, 18.5], [4.36, 4.221, 16.603], [3.924, 6.692, 20.636], [0.013, 8.58, 18.934], [0.438, 7.939, 22.221], [5.688, 9.085, 22.648], [2.186, 0.035, 21.134], [7.436, 9.412, 20.83], [3.135, 2.172, 18.202], [7.688, 5.487, 16.766], [3.935, 9.416, 20.836], [9.239, 6.734, 15.958], [0.436, 2.692, 22.241], [2.218, 3.22, 13.115], [9.188, 6.642, 22.588], [0.989, 1.667, 18.314], [9.186, 5.273, 21.12], [2.186, 5.279, 21.125], [3.969, 0.225, 18.222], [1.105, 3.261, 16.87], [5.689, 3.839, 22.659], [3.611, 6.64, 16.59], [2.707, 5.075, 18.687], [5.684, 6.645, 22.587], [0.438, 1.444, 20.654], [7.436, 2.69, 22.237], [2.022, -0.03, 19.04], [8.789, 0.726, 15.077], [9.185, 9.083, 22.646], [9.436, 10.224, 19.043], [8.155, 3.628, 17.724], [9.188, 0.029, 21.129], [1.644, 7.889, 18.18], [7.435, 6.686, 20.632], [10.135, 2.12, 15.686], [6.35, 8.31, 13.514], [5.61, 5.684, 15.808], [7.105, 2.918, 14.539], [3.596, 6.205, 13.607], [0.755, 9.487, 15.702], [9.527, 2.259, 18.05], [6.72, 9.41, 15.261], [5.595, 5.488, 18.994], [0.505, 6.014, 16.082], [7.503, 0.816, 18.8], [4.814, 10.097, 12.535], [3.157, 0.277, 14.687], [7.252, 2.139, 10.917], [2.159, 9.112, 14.489]]}, "run_times": ["melt and quench of 2 cells with the learned potential PET-MAD, 64 runs (158 atoms): 2,094 to 6,253 s each on 4 vCPUs (AMD EPYC, Intel Xeon).", "r²SCAN relaxation, 127 runs (158 atoms): 86 to 1,004 s each on 16 vCPUs (AMD EPYC, Intel Xeon).", "HSE06 single point, 4 runs (158 atoms): 359 to 595 s each on 16 vCPUs (AMD EPYC, Intel Xeon)."]}